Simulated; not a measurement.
{"formula": "Ba2Pt4SnGe3", "space_group": "P-4m2", "property": "orbital make-up of the electronic states", "method": {"name": "r²SCAN, with Löwdin's projections of the states", "program": "our DFT code", "known_error": "In our tests on 61 crystals, our DFT code and VASP agreed within 0.05 eV on a centre and 1 point on a share nine times in ten, but another choice of orbitals often changes a share by 10 to 60% of itself, and typically moves a centre by 0.1 eV, or by 0.3 for an early metal's d and 0.7 for a metal's p."}, "notes": ["Our DFT code projects the states on free atoms' orbitals, made orthogonal by Löwdin's method, and our own script averages over energy, so counts and shares are approximate.", "A shell's centre is the mean energy of the middle 80% of its filled states, over all its element's atoms, and its marks are the means around their 10% and 90% points. Its count includes its share of the bonds, so a formally empty shell has one too.", "Energies are from the Fermi level, and states are counted down to −12 eV, or −17 for Ba 5p, Sn 5s, Sn 5p, Ge 4s and Ge 4p. A shell may have gaps between its marks, so its centre is a mean and needn't be a level. Weight in a distant band can pull a mark far out, and the centre too.", "Densities of states are of both spins, and are converged to about 5%, except beside narrow peaks and in dips. Those at the Fermi level are averaged over about 0.1 eV, so beside a steep edge they take in its tail.", "The rest of the states lies in shells that aren't named, such as most elements' outer s, or in no orbital, as between the atoms. Most metals' empty p shells aren't projected on, so their neighbours' counts and shares take in part of that weight.", "The empty d shell of Ba is projected on for the shares, and not for the counts.", "The d shell of Ba is wide enough to take in part of the neighbours' states, so its weight at the Fermi level can be too high.", "These states are calculated without spin–orbit coupling, which would split Ba 5p, Pt 5d and Sn 5p."], "values": {"filled_shells": {"Ba 5p": {"electrons_per_atom": 6.0, "centre_eV": -13.22, "lower_mark_eV": -13.4, "upper_mark_eV": -11.6}, "Pt 5d": {"electrons_per_atom": 9.1, "centre_eV": -3.42, "lower_mark_eV": -5.0, "upper_mark_eV": -1.8}, "Sn 5s": {"electrons_per_atom": 1.5, "centre_eV": -7.49, "lower_mark_eV": -10.2, "upper_mark_eV": -1.8}, "Sn 5p": {"electrons_per_atom": 2.8, "centre_eV": -3.3, "lower_mark_eV": -8.1, "upper_mark_eV": -0.4}, "Ge 4s": {"electrons_per_atom": 1.6, "centre_eV": -8.71, "lower_mark_eV": -10.3, "upper_mark_eV": -2.3}, "Ge 4p": {"electrons_per_atom": 3.0, "centre_eV": -3.47, "lower_mark_eV": -6.4, "upper_mark_eV": -0.5}}, "states_at_the_fermi_level_per_eV_per_atom": 0.47, "mean_states_per_eV_per_atom_in_ranges_from_the_fermi_level": {"−1.5 to 0 eV": 0.51, "−0.3 to 0 eV": 0.54, "0 to 0.3 eV": 0.44, "0 to 1.5 eV": 0.42}, "shares_at_the_fermi_level_percent": {"Ge 4p": 33, "Pt 5d": 26, "Ba 5d": 19, "Sn 5p": 10, "Ge 4s": 3, "Sn 5s": 1, "the rest": 8}, "states_at_the_fermi_level_per_eV_per_atom_of_its_element": {"Ba 5d": 0.45, "Pt 5d": 0.31, "Sn 5s": 0.044, "Sn 5p": 0.45, "Ge 4s": 0.051, "Ge 4p": 0.51}}, "structure": {"cell": {"a": 4.586, "c": 10.308}, "sites": [["Ba", "2g", 0, 0.5, 0.2461], ["Pt", "1a", 0, 0, 0], ["Pt", "1b", 0.5, 0.5, 0], ["Pt", "2g", 0, 0.5, 0.6335], ["Sn", "1c", 0.5, 0.5, 0.5], ["Ge", "1d", 0, 0, 0.5], ["Ge", "2g", 0, 0.5, 0.8852]], "relaxed_in": "r²SCAN", "starting_structure": "a calculated one from the Alexandria database"}, "ground_state": {"method": "r²SCAN", "program": "our DFT code", "energy_above_hull_meV_per_atom": 56, "magnetic_order": "none"}, "notes_on_the_results": {"notes": ["Within 1.5 eV of the Fermi level the density of states, per eV and atom and averaged over about 0.1 eV, is highest (0.61) at −0.90 eV. Within 1.5 eV of the Fermi level it is lowest (0.30) at the upper end of that range."]}, "run_times": {"this_property": ["Our DFT code, r²SCAN single point with density of states, 2 runs (10 atoms, 256 k-points, 1,372-point k-mesh for the density of states): 37 s each on 16 vCPUs (AMD EPYC).", "Of these, the runs added for the analysis of the shells (methods run: r²SCAN) used 9.9 vCPU-minutes.", "Of these, the runs added for the analysis of the Fermi level (methods run: r²SCAN) used 9.9 vCPU-minutes.", "A calculation may also rest on runs that weren't added for it."]}}